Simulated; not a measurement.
{"formula": "Pt5IrSe12", "space_group": "C2/m", "property": "electric field gradients and quadrupole couplings", "method": {"name": "r²SCAN+rVV10", "program": "dft", "known_error": "These runs use's own PAW data, which differ from the ground state's."}, "notes": ["The gradients are for atoms at rest. Vzz is the tensor's principal value of largest size. A coupling is the size of eQVzz/h, for the isotope's tabulated quadrupole moment Q (Stone, IAEA, INDC(NDS)-0833, 2021). A site's number counts its element's sites in the structure's order.", "Spin–orbit coupling is left out, which can move the gradients at and beside Pt and Ir. In our tests it moved some heavy elements' by next to nothing, and Bi's in Bi₂Se₃ by over half."], "caution": "Some of these results are doubtful; see the notes after them.", "values": {"sites": {"Pt1": {"Vzz_1e21_V_per_m2": null}, "Pt2": {"Vzz_1e21_V_per_m2": null}, "Pt3": {"Vzz_1e21_V_per_m2": null}, "Ir": {"Vzz_1e21_V_per_m2": 12.5, "asymmetry": 0.01, "Vzz_axis": "at 59° to its shortest bond (to Se)", "isotope": "191Ir", "quadrupole_coupling_size_MHz": 247, "highest_NQR_line_MHz": 123}, "Se1": {"Vzz_1e21_V_per_m2": -10.6, "asymmetry": 0.16}, "Se2": {"Vzz_1e21_V_per_m2": -4.92, "asymmetry": 0.04}, "Se3": {"Vzz_1e21_V_per_m2": -4.81, "asymmetry": 0.03}, "Se4": {"Vzz_1e21_V_per_m2": -10.5, "asymmetry": 0.16}}}, "structure": {"cell": {"a": 6.439, "b": 11.151, "c": 10.886, "beta": 101.37}, "sites": [["Pt", "2a", 0, 0, 0], ["Pt", "4g", 0, 0.3333, 0], ["Pt", "4h", 0, 0.1667, 0.5], ["Ir", "2d", 0, 0.5, 0.5], ["Se", "4i", 0.2093, 0, 0.6209], ["Se", "4i", 0.3739, 0, 0.1219], ["Se", "8j", 0.126, 0.1667, 0.8779], ["Se", "8j", 0.2058, 0.3345, 0.6209]], "relaxed_in": "r²SCAN+rVV10", "starting_structure": "a calculated one from the Alexandria database"}, "ground_state": {"method": "r²SCAN+rVV10", "program": "dft", "energy_above_hull_meV_per_atom": 14, "magnetic_order": "none"}, "notes_on_the_results": {"notes": ["In 10²¹ V/m², Vzz comes out as +9.02 (asymmetry 0.01) at Pt1, +9.02 (asymmetry 0.00) at Pt2 and +10.1 (asymmetry 0.00) at Pt3. That isn't given as a value, since it's what is left of large parts that cancel, on which our codes have disagreed.", "By Löwdin's projections in the DFT code, Ir's d orbitals hold 7.90 electrons, and dxy + dx²−y² − (dxz + dyz)/2 − dz² is −0.01, with z along the axis of Vzz. These counts move charge from anions to cations, so they compare only between sites with like neighbours, and to about 0.03 electron. A positive imbalance makes Vzz more positive, but uneven p orbitals, which aren't counted, often outweigh it.", "The gradient at Ir is less sure than the known error says.", "At Se1, Se2, Se3 and Se4, a coarser mesh of k-points may change the gradient by up to a quarter, or by 0.04 × 10²¹ V/m² where it is small."]}, "run_times": {"this_property": ["r²SCAN+rVV10 single point with electric field gradients (18 atoms, 480 k-points): 61 s on 16 vCPUs (Intel Xeon).", "r²SCAN+rVV10 single point with electric field gradients on a coarser k-mesh as a check (18 atoms, 288 k-points): 64 s on 16 vCPUs (Intel Xeon).", "r²SCAN+rVV10 single point (18 atoms, 320 k-points): 51 s on 16 vCPUs (AMD EPYC).", "Together these used 47 vCPU-minutes."]}}